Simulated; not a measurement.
{"formula": "CaMg4Ag2", "space_group": "P4_2/mnm", "property": "electric field gradients and quadrupole couplings", "method": {"name": "r²SCAN", "program": "dft", "known_error": "In our tests on 74 crystals, 83 quadrupole couplings of various elements lay typically 10% from the measured ones, and within 25% four times in five, though small ones can be far off."}, "notes": ["The gradients are for atoms at rest. Vzz is the tensor's principal value of largest size. A coupling is the size of eQVzz/h, for the isotope's tabulated quadrupole moment Q (Stone, IAEA, INDC(NDS)-0833, 2021)."], "caution": "Some of these results are doubtful; see the notes after them.", "structure": {"cell": {"a": 8.262, "c": 4.66}, "sites": [["Ca", "2a", 0, 0, 0], ["Mg", "8i", 0.1559, 0.593, 0], ["Ag", "4f", 0.2749, 0.2749, 0]], "relaxed_in": "r²SCAN", "starting_structure": "a calculated one from the Alexandria database"}, "values": {"sites": {"Ca": {"Vzz_1e21_V_per_m2": 0.61, "asymmetry": 0.22, "isotope": "43Ca", "quadrupole_coupling_size_MHz": 0.597, "highest_NQR_line_MHz": 0.127}, "Mg": {"Vzz_1e21_V_per_m2": 0.99, "asymmetry": 0.23, "Vzz_axis": "at right angles to c", "isotope": "25Mg", "quadrupole_coupling_size_MHz": 4.76, "highest_NQR_line_MHz": 1.41}, "Ag": {"Vzz_1e21_V_per_m2": 6.54, "asymmetry": 0.18}}}, "ground_state": {"method": "r²SCAN", "program": "dft", "energy_above_hull_meV_per_atom": 8, "magnetic_order": "none"}, "notes_on_the_results": {"notes": ["At Mg, a coarser mesh of k-points changes the gradient by 6%.", "At Ca and Ag, a coarser mesh of k-points may change the gradient by up to a quarter, or by 0.04 × 10²¹ V/m² where it is small."]}, "run_times": {"this_property": ["r²SCAN single point with electric field gradients (14 atoms, 576 k-points): 13 s on 16 vCPUs (AMD EPYC).", "r²SCAN single point with electric field gradients (14 atoms, 300 k-points): 25 s on 4 vCPUs (AMD EPYC).", "Together these used 5.1 vCPU-minutes."]}}